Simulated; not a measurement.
{"formula": "Co2TeO6", "space_group": "P4_2/mnm", "property": "lattice thermal conductivity", "of": {"temperature_K": 300}, "method": {"name": "the phonons' Boltzmann equation with three-phonon, four-phonon and isotope scattering, and wave-like tunnelling between branches, on forces from r²SCAN+U", "program": "The DFT code, phono3py 4.13 and FourPhonon 1.3, with our own scripts for the force constants", "known_error": "In our test of r²SCAN near 300 K on 44 crystals that are bonded in three dimensions, it lay typically 13% above single crystals' measured values and 50% above polycrystals', and one in ten was off by a factor of 2."}, "notes": ["The conductivity is a mean over directions, for the perfect lattice as it is at 0 K, whether or not that survives to this temperature.", "The force constants were fitted to the forces in 66 randomly displaced supercells, with Born charges found by perturbation theory with r²SCAN+U.", "The strongest bonds set the cubic forces' share, which says little of a loosely held atom.", "The carriers' medians are weighted by the heat that each mode carries, and that of the free path needn't be the product of the other two. These medians follow whichever modes still carry the heat, so more scattering can raise them.", "Branches are counted from the lowest at each wavevector.", "The phonons' mesh has 405 wavevectors, and a listed mode's share of the heat is that of all its equivalent wavevectors together. The modes nearest Γ also stand for the longer waves that the mesh misses, so their shares, and those of the lowest frequencies, depend on the mesh.", "Tunnelling between branches is in the conductivity, and is left out of the shares of the heat and of the medians.", "The grains' walls are taken to scatter every phonon. The values by axis within one grain include tunnelling.", "The crystal is taken as perfectly ordered, and any mixing of its elements on one kind of site, as in a solid solution, would usually lower the conductivity, and greatly if their masses differ widely.", "An element's sites are numbered in the order in which the structure lists them.", "Wavevectors q are in the reciprocal axes of the conventional cell.", "The values leave out spin–orbit coupling.", "The remaining notes are on the crystal's structure and ground state.", "In a compound of low-spin Fe, Co or Ni without moments, the gap in r²SCAN+U can be too wide as well as too narrow."], "structure": {"cell": {"a": 4.426, "c": 8.807}, "sites": [["Co", "4e", 0, 0, 0.3339], ["Te", "2a", 0, 0, 0], ["O", "4f", 0.3089, 0.3089, 0], ["O", "8j", 0.3042, 0.3042, 0.3318]], "relaxed_in": "r²SCAN+U (U = 2.3 eV on Co)", "starting_structure": "a guess, made by putting other elements into another crystal's structure, and relaxing or resizing it with learned potentials"}, "values": {"conductivity_W_per_m_K": 43, "conductivity_by_axis_W_per_m_K": {"a": 36, "b": 36, "c": 56}, "isotopically_pure_conductivity_W_per_m_K": 44, "conductivity_in_100_nm_grains_W_per_m_K": 21, "conductivity_by_axis_within_one_100_nm_grain_W_per_m_K": {"a": 19, "b": 19, "c": 26}, "frequency_below_which_heat_is_carried_in_100_nm_grains_cm-1": {"50%": 149, "90%": 307}, "percent_of_heat_by_the_lowest_three_branches_in_100_nm_grains": 53, "lattice_thermal_diffusivity_mm2_per_s": 15, "isochoric_heat_capacity_MJ_per_m3_K": 2.92, "heat_carriers": {"median_free_path_nm": 100, "median_speed_km_per_s": 4.4, "median_lifetime_ps": 22, "percent_of_heat_capacity_that_carries_half_the_heat": 1.7}, "frequency_below_which_heat_is_carried_cm-1": {"50%": 118, "90%": 251}, "percent_of_heat_by_frequency_cm-1": {"0 to 50": 11, "50 to 100": 26, "100 to 150": 31, "150 to 200": 15, "200 to 250": 6, "250 to 300": 4, "300 to 350": 4, "over 350": 2}, "percent_of_heat_by_branch": {"1": 29, "2": 22, "3": 17, "4": 4, "5": 3, "6": 9, "7 to 54": 17}, "modes_that_carry_the_most_heat": [{"branch": 3, "at": "q = (1/9, 0, 1/5)", "equivalent_wavevectors": 8, "frequency_cm-1": 92, "speed_km_per_s": 8.2, "lifetime_ps": 33, "percent_of_heat": 3.9}, {"branch": 1, "at": "q = (1/9, 0, 0)", "equivalent_wavevectors": 4, "frequency_cm-1": 41, "speed_km_per_s": 4.8, "lifetime_ps": 140, "percent_of_heat": 3.5}, {"branch": 3, "at": "q = (0, 0, 1/5)", "equivalent_wavevectors": 2, "frequency_cm-1": 69, "speed_km_per_s": 9.1, "lifetime_ps": 71, "percent_of_heat": 2.8}, {"branch": 6, "at": "q = (1/9, 0, 2/5)", "equivalent_wavevectors": 8, "frequency_cm-1": 149, "speed_km_per_s": 8.0, "lifetime_ps": 30, "percent_of_heat": 2.5}, {"branch": 1, "at": "q = (1/9, 0, 1/5)", "equivalent_wavevectors": 8, "frequency_cm-1": 50, "speed_km_per_s": 4.4, "lifetime_ps": 65, "percent_of_heat": 2.4}, {"branch": 3, "at": "q = (1/9, 1/9, 1/5)", "equivalent_wavevectors": 8, "frequency_cm-1": 118, "speed_km_per_s": 7.8, "lifetime_ps": 23, "percent_of_heat": 2.1}, {"branch": 2, "at": "q = (2/9, 1/9, 1/5)", "equivalent_wavevectors": 16, "frequency_cm-1": 102, "speed_km_per_s": 4.9, "lifetime_ps": 29, "percent_of_heat": 1.8}, {"branch": 2, "at": "q = (0, 0, 1/5)", "equivalent_wavevectors": 2, "frequency_cm-1": 37, "speed_km_per_s": 4.9, "lifetime_ps": 160, "percent_of_heat": 1.8}], "heat_capacity_weighted_anharmonic_linewidth_percent_of_frequency": 0.48, "cubic_forces_at_classical_thermal_displacements_percent_of_harmonic": 12, "four_phonon_percent_of_heat_carrying_phonons_scattering": 8, "tunnelling_percent_of_conductivity": 1}, "ground_state": {"method": "r²SCAN+U", "program": "dft", "energy_above_hull_meV_per_atom": 1, "magnetic_order": "none"}, "notes_on_the_results": {"notes": ["The conductivity would be 10% higher without four-phonon scattering, and 1% lower in the relaxation-time approximation.", "Our own correction for the longest sound waves, which phono3py's mesh samples poorly, gives 11% of the conductivity.", "By the fitted force constants, the lowest optical mode at Γ is 90 cm⁻¹, moving the atoms mostly perpendicular to c, with 100% of its kinetic energy on O (63% on O2 and 37% on O1); and the lowest mode of the waves that double the cell, at Z, is 92 cm⁻¹, moving the atoms mostly perpendicular to c, with 44% of its kinetic energy on Te, 31% on Co and 25% on O (16% on O2). A mode can be low because its atoms are heavy, so these shares needn't show which atom is held most loosely.", "A separate calculation of its harmonic spectrum, by frozen waves, found no imaginary mode at its own wavevectors."]}, "run_times": {"this_property": ["Drawing of randomly displaced supercells: 2 s on 4 vCPUs (Intel Xeon).", "r²SCAN+U single point, 70 runs: from 6 s (54 atoms, 12 k-points) to 99 s (90 atoms, 3×3×3 k-mesh) on 16 vCPUs, summing to 28 min.", "r²SCAN+U DFPT permittivity and Born charges with their ground state (18 atoms, 100 k-points, further k-points of its own for the field's response): 45 s on 16 vCPUs (Intel Xeon).", "phono3py and FourPhonon, phonon Boltzmann transport with three-phonon scattering and randomly sampled four-phonon processes, after a fit of force constants to given forces (18 atoms, 405 three-phonon q-points): 2.5 min on 16 vCPUs (AMD EPYC).", "Together these used 8.3 vCPU-hours."]}}